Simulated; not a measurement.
{"formula": "Pt2NiGe", "space_group": "P4/mmm", "property": "relaxed structure and formation energy", "method": {"name": "r²SCAN", "program": "our DFT code", "known_error": "On magnetic metals in our tests, it missed measured formation enthalpies by 0.08 eV per atom and volumes by 2% on average. Its competing phases and elements may have used any of our builds. Put on one zero, their energies agreed within 0.13 meV per atom in nine of ten, but about one magnetic run in fifty ended in another state."}, "notes": ["A learned potential took the relaxation's first steps, and DFT finished it. No distortion of lower symmetry was looked for, except any that an order of spins or orbitals brings, so the crystal may be unstable against one.", "The values with spin–orbit coupling rest on a further run, with no atom moved and the spins started along c. All the others leave it out. In our tests on six compounds, our DFT code and VASP differed by 0.01 eV per atom on average in the coupling's effect on the formation energy.", "The hull is built from a list of measured and predicted phases of these elements, in the same method. Most of those were relaxed by a learned potential and then loosely by DFT, which in a few left the potential's cell as it was.", "In our tests the cohesive energies of 22 transition metals missed by 0.4 eV per atom on average, and a compound carries its elements' errors in proportion.", "The states at the Fermi level are averaged over about 0.1 eV.", "The formation energy is relative to fcc Pt, ferromagnetic fcc Ni and diamond Ge."], "caution": "Some of these results are doubtful; see the notes after them.", "values": {"formation_energy_eV_per_atom": -0.271, "energy_above_hull_meV_per_atom": 61, "cohesive_energy_eV_per_atom": 5.24, "band_gap_eV": 0.0, "states_at_fermi_level_per_eV_per_atom": 0.25, "unenhanced_sommerfeld_coefficient_mJ_per_K2_per_mol_of_atoms": 0.6, "density_g_per_cm3": 15.61, "volume_Å3_per_atom": 13.86, "magnetic_order": "antiferromagnetic", "kind_of_order_is_decided_in_this_method": true, "net_moment_μB_per_formula_unit": 0.0, "formation_energy_with_spin_orbit_eV_per_atom": -0.25, "band_gap_with_spin_orbit_eV": 0.0, "states_at_fermi_level_with_spin_orbit_per_eV_per_atom": 0.25, "dimensions_of_bonding": 3, "is_polar": false, "nearest_neighbours_Å": {"Pt–Ge": 2.68, "Pt–Ni": 2.68}, "neighbours": {"Pt": "4 Ni at 2.68 Å, 4 Ge at 2.68 Å and 4 Pt at 2.74 Å [cuboctahedron]", "Ni": "8 Pt at 2.68 Å and 4 Ge at 2.74 Å [cuboctahedron]", "Ge": "8 Pt at 2.68 Å and 4 Ni at 2.74 Å [cuboctahedron]"}, "shortest_distances_of_other_pairs_Å": {"Ni–Ni": 3.7, "Ge–Ge": 3.7}, "lowest_mixture_of_other_formulas": [{"formula": "Pt2Ge", "space_group": "I4/mmm", "share_of_atoms": 0.562, "formation_energy_eV_per_atom": -0.428, "structure_is_by_analogy": true}, {"formula": "Ni3Pt", "space_group": "Pm-3m", "share_of_atoms": 0.25, "formation_energy_eV_per_atom": -0.09, "structure_is_from": "the Materials Project"}, {"formula": "NiPtGe", "space_group": "P4/nmm", "share_of_atoms": 0.188, "formation_energy_eV_per_atom": -0.371, "structure_is_by_analogy": true}], "energy_above_that_mixture_meV_per_atom": 61}, "structure": {"cell": {"a": 3.872, "c": 3.699}, "sites": [["Pt", "2e", 0, 0.5, 0.5], ["Ni", "1a", 0, 0, 0], ["Ge", "1c", 0.5, 0.5, 0]], "relaxed_in": "r²SCAN", "before_relaxation": {"source": "a calculated one from the Alexandria database", "space_group": "P4/mmm", "cell": {"a": 3.91, "c": 3.745}, "sites": [["Pt", "2e", 0, 0.5, 0.5], ["Ni", "1a", 0, 0, 0], ["Ge", "1c", 0.5, 0.5, 0]]}}, "notes_on_the_results": {"notes": ["Another structure of this formula, one from the Materials Project in space group Fmmm, lies 45 meV per atom below the crystal. That structure has a formation energy of −0.316 eV per atom and 13.9 Å³ per atom, and is listed with 8 atoms in its primitive cell. On its own mesh of k-points, that structure's gap is zero in r²SCAN. The Materials Project or the COD lists a sample in that space group.", "Only some starts reach its moments, and DFT often gives such a metal moments that the real one lacks, so this one's may not be real.", "It has no gap, as the valence and conduction bands overlap, by at least 0.54 eV.", "With spin–orbit coupling it has no gap, as the valence and conduction bands overlap by at least 0.43 eV. Without it there is none, as they overlap by at least 0.54 eV. The two overlaps come from different k-points, so a change in them needn't all be the coupling's."]}, "run_times": {"relaxation_and_ground_state": ["The learned potential PET-OMat, first guess at the structure, which DFT may not use (4 atoms): 4 s on 4 vCPUs (AMD EPYC).", "Our DFT code, r²SCAN single point, 9 runs: from 5 s (4 atoms, 768 k-points, light settings) to 35 s (8 atoms, 384 k-points, spin-polarised, light settings) on 4 vCPUs (Intel Xeon), summing to 2.6 min.", "Our DFT code, r²SCAN single point (8 atoms, 2,025 k-points, spin-polarised): 14 s on 16 vCPUs (Intel Xeon).", "Our DFT code, r²SCAN relaxation (4 atoms, 640 k-points, spin-polarised, 6 steps): 18 s on 4 vCPUs (Intel Xeon).", "Our DFT code, r²SCAN relaxation, 3 runs (4 atoms): from 7 s (3,744 k-points, 2 steps) to 21 s (4,050 k-points, spin-polarised, 4 steps) on 16 vCPUs (Intel Xeon), summing to 42 s.", "Our DFT code, r²SCAN single point with band energies, 4 runs (8 atoms, 2,025 k-points, spin-polarised): from 19 s (bands at 163 k-points) to 40 s (bands at 571 k-points) on 16 vCPUs (Intel Xeon), summing to 2.1 min.", "Our DFT code, r²SCAN single point with density of states (8 atoms, 6×6×6 k-mesh, 12×12×12 k-mesh for the density of states, spin-polarised): 20 s on 16 vCPUs (Intel Xeon).", "Our DFT code, r²SCAN+SOC single point with density of states (8 atoms, 6×6×6 k-mesh, 12×12×12 k-mesh for the density of states): 27 s on 16 vCPUs (Intel Xeon).", "Our DFT code, r²SCAN+SOC single point with band energies (8 atoms, 6×6×6 k-mesh, bands at 12 k-points): 47 s on 4 vCPUs (Intel Xeon).", "Together these used 77 vCPU-minutes."]}}